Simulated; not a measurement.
{"film": "amorphous In–Ga–Zn oxide (In:Ga:Zn = 4:2:3)", "defect": "one added H", "method": "Plane-wave PAW DFT in VASP 6.6.1, with the potentials In_d, Ga_d_GW, Zn, O and H, at 450 eV, in a periodic amorphous cell of about 72 metal atoms, made self-consistent at the one k-point (¼, ¼, ¼). Each run begins with a rough one in PBEsol, which in a charged cell gives a BRMIX warning, as it starts from neutral atoms. Every run is a single point at a structure that r²SCAN relaxed in our DFT code, in a cell that a learned potential had quenched. A defect's structure is a minimum from a search about one site. It needn't be the lowest there, nor its charge the stable one. The cell has one defect for about 100 O, and a uniform background cancels any charge. Its O are matched to the perfect film's by the least movement, which also names any vacant site, and a distance from the defect is from the nearest of that site and its H. r²SCAN and LAK are meta-GGAs, and HSE06 is a screened hybrid. A shift is a core electron's binding energy, as XPS sees it, less its element's mean in the perfect cell. An initial-state shift has no hole, and is that of the depth of r²SCAN's 1s level, for the metals too. A shift with the hole comes from the cost in total energy of taking an electron from one atom's O 1s, In 3d, Ga 2p or Zn 2p shell and out of the cell, while the valence electrons relax, without spin, and the atoms and the other core electrons are held. That cost less the 1s level's depth is set against its mean over eight O, or two atoms of that metal, drawn at random from the perfect cell, and the difference is added to the initial-state shift. A defect's cell is aligned with the perfect one on the levels of the half of the atoms that lie furthest from the defect. The atoms described are any hydroxyl's O, the nearest metal to any H on metal and, where electrons are trapped, the nearby metal or pair of metals whose spheres gain most s electrons in r²SCAN. Beside an H, those must also match the metals that hold the electrons in our DFT code. If that leaves no O or no metal, the most changed one is added, which is that within 4 Å whose 1s level the defect moves most, up or down. In, Ga and Zn count as bonded to O within 2.65, 2.35 and 2.5 Å, and to H within 2.45, 2.2 and 2.25, and H to O within 1.3.", "film's_making": "The film is modelled by 6 cubic, periodic and stoichiometric cells of 168 atoms, with no surface and no hydrogen of their own. A learned potential cooled each from a melt, at 10 K/ps from 1,900 to 700 K, at no pressure. 2 more of this film's cells were dropped for beginning to crystallise. r²SCAN relaxed the cells to zero pressure, though a cube keeps a shear stress of about 1 GPa, and aged them: it put a vacancy (neutral, and +2) or a proton at each O, or a hydride beside each metal atom, relaxed, undid that and relaxed again, and kept any form that was over 0.04 eV lower with no O–O or metal–metal bond. A wider search can still find lower ones. A sputtered or ALD film isn't made so, and its structure may differ.", "known_errors": "An initial-state shift can have the wrong sign beside a defect: in our first 450 or so defects, r²SCAN's hole added 0.4 to 1.0 eV at a hydroxyl, and took 0.3 to 1.0 eV from a metal with trapped electrons, 0.2 ± 0.1 from a hydride's metal and 0.1 ± 0.2 from an O beside a vacancy. Beside a charged defect that was alone, with no free carriers, the shifts would be roughly 0.2 eV higher for each positive charge and lower for each negative one, which can be 100% of them, and that isn't added. The few drawn atoms leave the zero of the shifts with a hole unsure by about 0.04 eV, or 8% of a shift of 0.5 eV. In five defects' cells, a cutoff of 600 eV or four k-points moved r²SCAN's shifts by at most 0.01 eV, or 2% of their mean size. Between gases, such shifts were within about 5% of those of PySCF with all electrons, though each metal had only two or three gases. No larger cell was tried, and no second code has repeated a film.", "lab_check": "Against hydroxyls' measured O 1s shifts in eight crystalline hydroxides and oxyhydroxides, r²SCAN's were 14% (0.16 eV) off on average, mostly too small, which passes our bar of 25%. LAK's and HSE06's were 12% off. In amorphous InGaZnO₄, ZnGa₂O₄ and ZnAl₂O₄, seven separations of O 1s from a metal's line, less the same in that metal's own oxide, were 92% (0.23 eV) off in r²SCAN, which misses that bar, though the sources themselves scatter by 0.1 to 0.3 eV. The shifts of metal–metal bonds in GaSe and InSe had the right sign and were 33% too small, but are too few for a test. No shift at a vacancy or a hydride was checked.", "series": "XPS shifts: added H atoms in amorphous In–Ga–Zn oxide (In:Ga:Zn = 4:2:3)", "cell": {"name": "cell 5, site 95", "atoms_with_no_defect": "In32 Ga16 Zn24 O96", "side_Å": 12.91, "film's_density_g/cm³": 6.04}, "charge": "−1", "hydrogen_is": "a hydroxyl", "atoms_within_4_Å_of_the_defect_or_described_below,_by_their_numbers_in_this_cell,_xyz_in_Å": "H 168: 0.00 0.00 0.00; O 79: 0.83 -0.38 -0.41; O 122: -1.45 0.26 0.64; In 22: -1.08 -1.97 0.62; In 28: 1.71 1.76 -0.52; Zn 60: 2.02 -0.84 1.27; O 74: -0.23 2.55 -0.23; In 27: 0.17 -0.89 -2.49; O 113: 0.38 -1.79 2.04; In 17: -0.91 2.00 1.70; In 5: -1.30 1.77 -1.87; O 124: 0.77 1.23 -2.53; O 95: 2.15 1.12 1.67; O 146: -1.02 -2.46 -1.47; O 153: -1.83 -0.13 -2.70; Ga 45: -3.29 0.03 1.18; O 155: -0.48 0.86 3.46; O 133: -3.23 -1.59 0.23; O 109: 3.17 -2.04 0.33; Zn 50: -0.91 -1.07 3.54; O 160: 1.97 -1.95 -2.70; O 126: 3.59 1.29 -1.18; Zn 56: -4.44 1.87 0.03", "about_this_form": ["A wider search in r²SCAN has since found a lower form at this site and charge.", "Its H is bonded as at charge +1, and metals nearby trap the two further electrons. Except in Ga-rich films with no In, such forms nearly always lie over their site's form at +1 in HSE06, even with the Fermi level at the conduction edge."], "atoms": [{"line": "O 1s of atom 79", "is": "a hydroxyl's O", "neighbours_(and_how_many_O_each_metal_has)": "Zn at 2.12 Å (5 O), In at 2.24 Å (6 O), In at 2.31 Å (6 O); H at 0.996 Å", "from_the_defect_Å": 1.0, "in_the_perfect_film": "In at 2.16 Å (6 O), Zn at 2.17 Å (5 O), In at 2.22 Å (5 O), In at 2.32 Å (6 O)", "moved_from_there_Å": 0.33, "initial-state_shift_in_r²SCAN_eV": 0.56, "of_which_the_change_from_the_perfect_film_eV": 1.11, "shift_with_the_hole_eV": {"r²SCAN": 1.01, "LAK": 1.14, "HSE06": 1.01}}, {"line": "Ga 2p of atom 45", "is": "a metal with a share of the trapped electrons", "neighbours": "O at 1.88, 1.93 and 1.94 Å; nearest metal Zn at 2.46 Å", "from_the_defect_Å": 3.49, "in_the_perfect_film": "O at 1.81, 1.82, 1.84 and 1.97 Å; nearest metal Zn at 3.07 Å", "moved_from_there_Å": 0.51, "s_electrons_gained_in_r²SCAN": 0.12, "initial-state_shift_in_r²SCAN_eV": 0.05, "of_which_the_change_from_the_perfect_film_eV": -0.16, "shift_with_the_hole_eV": {"r²SCAN": -0.45, "LAK": -0.49, "HSE06": -0.48}}, {"line": "Zn 2p of atom 56", "is": "a metal with a share of the trapped electrons", "neighbours": "O at 1.94, 2.11 and 2.11 Å; nearest metal Ga at 2.46 Å", "from_the_defect_Å": 4.82, "in_the_perfect_film": "O at 1.90, 1.92, 2.00 and 2.04 Å; nearest metal Ga at 2.73 Å", "moved_from_there_Å": 0.41, "s_electrons_gained_in_r²SCAN": 0.07, "initial-state_shift_in_r²SCAN_eV": 0.99, "of_which_the_change_from_the_perfect_film_eV": 0.5, "shift_with_the_hole_eV": {"r²SCAN": 0.36, "LAK": 0.32, "HSE06": 0.3}}], "other_atoms_within_4_Å": {"columns": "the atom (and its neighbours), its distance from the defect in Å, its initial-state shift in r²SCAN, and the change in that from the perfect film, in eV", "rows": ["O 122 (In2Ga, was InGaZn) 1.60 -0.10 -0.26", "In 22 (5 O) 2.33 0.34 0.41", "In 28 (6 O) 2.51 0.02 0.15", "Zn 60 (5 O) 2.53 -0.56 0.30", "O 74 (In3) 2.57 -0.20 -0.04", "In 27 (6 O) 2.65 0.32 0.26", "O 113 (In2Zn2) 2.74 -0.30 0.22", "In 17 (5 O) 2.78 0.29 0.17", "In 5 (5 O) 2.88 -0.08 0.07", "O 124 (In3Zn) 2.92 -0.14 -0.08", "O 95 (In2Zn2) 2.94 0.09 -0.08", "O 146 (In3Ga) 3.04 0.71 0.44", "O 153 (In4) 3.27 0.04 0.01", "O 155 (In2GaZn, was In2Zn) 3.60 0.04 0.18", "O 133 (In2GaZn, was In2Ga) 3.61 -0.13 -0.04", "O 109 (GaZn2) 3.79 -0.32 0.20", "Zn 50 (5 O) 3.81 0.10 0.18", "O 160 (InGa2) 3.87 0.60 0.14", "O 126 (InGaZn) 4.00 -0.26 0.16"]}, "initial-state_shifts_in_r²SCAN_of_the_cell's_95_O_other_than_a_hydroxyl's": {"mean_change_from_the_perfect_film_of_the_12_within_4_Å_eV": 0.07, "greatest_eV": {"here": 0.71, "at_the_same_sites_in_the_perfect_film": 1.41}, "number_over_+0.8_eV": {"here": 0, "at_the_same_sites_in_the_perfect_film": 3}}, "rough_addition_to_the_shifts_beside_the_defect_if_it_were_alone,_with_no_background_or_free_carriers,_as_a_point_charge_in_the_film's_calculated_static_permittivity_eV": -0.2, "mean_seconds_for_one_hole_on_16_vCPUs,_with_the_last_two_starting_from_r²SCAN's_orbitals": {"the start in PBEsol": 277, "r²SCAN": 466, "LAK": 631, "HSE06": 2929}, "run_times": ["r²SCAN ground state, with core levels and field gradients, in VASP, 2 runs (168 to 169 atoms): 657 to 667 s each on 16 vCPUs (AMD EPYC, Intel Xeon).", "single points with a core hole in r²SCAN, then LAK, then HSE06, in VASP, 3 runs (169 atoms): 3,786 to 5,134 s each on 16 vCPUs (AMD EPYC, Intel Xeon).", "LAK ground state, with core levels and field gradients, in VASP (169 atoms): 1,037 s on 16 vCPUs (AMD EPYC).", "HSE06 ground state, with core levels and field gradients, in VASP (169 atoms): 3,279 s on 16 vCPUs (Intel Xeon)."]}